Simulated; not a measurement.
{"material": "Fddd Sc₂Te₃(001) on Immm CsS(011)", "family": "junctions of semiconductors and insulators", "design": {"substrate": "CsS", "film": "Sc2Te3", "fit": 1}, "method": "One abrupt interface between two stoichiometric slabs in vacuum, at 0 K, with the film strained to the substrate. Indices are on the axes of each space group's standard setting. Each crystal was relaxed beforehand in r²SCAN+rVV10 in VASP. The learned potential PET-MAD ranked its faces and endings, and with D3 chose the arrangement, and but for magnetic metals and some other magnets set the film's thinning and inner displacements and each slab's far face, which DFT holds as they are. r²SCAN+rVV10 in our DFT code (PAW, 480 eV, dipole correction) relaxed up to 6 Å on each side of the interface, and the same atoms of each slab alone, for up to three pairs of endings. The values are those of the pair with the highest work of separation less the cost of its two cuts, which is the potential's less what the bare slabs gain in DFT. Band edges are those of the unstrained bulk crystals in HSE06, plus any spin–orbit shift from r²SCAN in VASP, lined up by the atoms' potentials in each slab's middle, and followed to the interface along any field there.", "check_against_measurements": {"summary": "The valence offsets were compared with published measurements on 103 pairs, whatever face was measured, and the conduction offsets on 40, many of them derived from measured gaps. They were 0.91 and 0.93 eV off (root mean square). Half of the valence offsets were within 0.38 eV, but 19 missed by over 1 eV, and the worst by 3.9 eV. Sorted afterwards, those with a face that is said to be made neutral by a partly filled plane, or with a warning of a field, did no better than predicting no change, and those with a gap of over 6 eV were about 1.2 eV off. The work and the dipole are unchecked. About a fifth of the library was added after this comparison: most of its magnets, ordered alloys and semimetals, every crystal of over 24 atoms, and those with Pr, Nd or a noble gas.", "properties": {"valence offset": {"bar": "missed, with a mean error in a change of 0.92 eV, against a bar of 0.35 and 1.76 for predicting no change", "least_change_taken_as_resolved": "0.95 eV"}, "conduction offset": {"bar": "missed, with a mean error in a change of 0.70 eV, against a bar of 0.35 and 1.42 for predicting no change", "least_change_taken_as_resolved": "0.95 eV"}}}, "known_limit": "Our DFT code often warns that a k-mesh, which is shifted off Γ, lacks the crystal's symmetry. For 107 bulk crystals with that warning, the HSE06 gaps were within 0.1 eV of VASP's. Its effect on the slabs is untested.", "warnings": ["Nothing tests how far the two crystals would react in time, or whether this interface could be grown. Other faces, endings or oxygen contents can give very different values."], "caution": "Some of these results are doubtful; see the notes after them.", "substrate": {"formula": "CsS", "space_group": "Immm", "lattice_lengths_A": [5.132, 7.331, 8.886], "face": "(011)", "cells_in_the_ending": 1, "outer_planes_before_relaxing": "Cs, S at 0.5 Å, S at 2.1 Å, Cs at 2.7 Å", "on_the_relaxed_bare_face": "each element's outermost atom lies at a depth of 0.0 Å for Cs and 0.5 Å for S", "hse06_gap_eV": 2.7, "r2scan_rvv10_gap_without_spin_orbit_coupling_eV": 1.91, "spin_orbit_coupling_included": true, "bare_ionisation_energy_eV": 3.29, "bare_electron_affinity_eV": 0.58}, "film": {"formula": "Sc2Te3", "space_group": "Fddd", "lattice_lengths_A": [8.261, 11.688, 24.725], "face": "(001)", "cells_in_the_ending": 1, "outer_planes_before_relaxing": "ScTe₂, Sc₂Te₂ at 2.1 Å", "on_the_relaxed_bare_face": "each element's outermost atom lies at a depth of 0.0 Å for Te and 0.5 Å for Sc", "note": "The lattice lengths are the unstrained crystal's, and the bare levels the strained film's.", "hse06_gap_eV": 0.33, "r2scan_rvv10_gap_without_spin_orbit_coupling_eV": 0.25, "spin_orbit_coupling_included": true, "bare_ionisation_energy_eV": 4.77, "bare_electron_affinity_eV": 4.44}, "fit": "3 cells of Sc₂Te₃(001) on 5 of CsS(011), with [010] along [01-1], in 147.8 Å² and 200 atoms; the film is strained by +3.5% and −1.4% in the plane and −0.6% along its normal", "values": {"valence_offset_eV": 1.07, "conduction_offset_eV": -1.31, "work_of_separation_J_per_m2": 0.45, "shortest_distance_across_A": 2.63, "interface_dipole_eV": 2.55, "alignment": "straddling (type I), with the lower conduction edge in Sc₂Te₃ and the higher valence edge in Sc₂Te₃"}, "standard_errors": {}, "definitions": {"valence_offset_eV": "The film's valence edge less the substrate's.", "conduction_offset_eV": "The film's conduction edge less the substrate's.", "work_of_separation_J_per_m2": "The energy to part the interface into two relaxed slabs, with the film still strained.", "shortest_distance_across_A": "The shortest distance between an atom of the substrate and one of the film.", "interface_dipole_eV": "How far joining raises the film's levels against the substrate's, from where a common vacuum level puts them."}, "search": ["the learned potential PET-MAD, with D3's dispersion, relaxed 32 placings, and has a work of separation of 0.47 J/m² for this one", "CsS ends, before relaxing and in one cell of its face, in Cs, S at 0.5 Å, S at 2.1 Å, Cs at 2.7 Å", "Sc₂Te₃ ends, before relaxing and in one cell of its face, in ScTe₂, Sc₂Te₂ at 2.1 Å"], "other_endings": [], "bonding": "shortest distance across 2.63 Å (Sc–S, the film's atom first); contacts within 1.17 times their covalent radii and 0.7 Å of both atoms' shortest: Sc–S 2.0 per nm² at 2.63–2.66 Å, Te–Cs 5.4 per nm² at 3.42–3.96 Å", "structure": {"cell_A": [[0.0, 11.519, 0.0], [-12.829, -5.76, 0.0], [0.0, 0.0, 60.48]], "symbols": "Cs S S Cs Cs S S Cs Cs S S Cs Cs S S Cs Cs S S Cs Cs S S Cs Cs S S Cs Cs S S Cs Cs S S Cs Cs S S Cs Cs S S Cs Cs S S Cs Cs S S Cs Cs S S Cs Cs S S Cs Cs S S Cs Cs S S Cs Cs S S Cs Cs S S Cs Cs S S Cs Te Te Sc Sc Te Te Sc Sc Te Te Te Te Sc Sc Te Te Sc Sc Te Te Te Te Sc Sc Te Te Sc Sc Te Te Te Te Sc Sc Te Te Sc Sc Te Te Te Te Sc Sc Te Te Sc Sc Te Te Te Te Sc Sc Te Te Sc Sc Te Te Te Te Sc Sc Te Te Sc Sc Te Te Te Te Sc Sc Te Te Sc Sc Te Te Te Te Sc Sc Te Te Sc Sc Te Te Te Te Sc Sc Te Te Sc Sc Te Te Te Te Sc Sc Te Te Sc Sc Te Te Te Te Sc Sc Te Te Sc Sc Te Te", "substrate_atoms": 80, "positions_from_the_learned_potential_A": [[-10.27, 2.55, 7.92], [-7.7, 0.3, 8.42], [-7.7, 1.63, 10.07], [-7.7, 5.11, 10.57], [-7.7, 1.47, 13.56], [-7.7, 4.95, 14.08], [-10.26, 0.53, 15.71], [-10.26, 4.0, 16.23], [-10.26, 0.38, 19.22], [-10.26, 3.85, 19.74], [-10.26, 5.19, 21.36], [-7.7, 2.91, 21.88], [-10.23, 4.98, 24.96], [-7.47, 2.79, 26.01], [-6.78, 3.88, 27.72], [-10.15, 3.03, 28.24], [-5.14, 2.55, 7.92], [-2.57, 0.3, 8.42], [-2.57, 1.63, 10.07], [-2.57, 5.11, 10.57], [-2.57, 1.47, 13.56], [-2.57, 4.95, 14.08], [-5.13, 0.53, 15.71], [-5.13, 4.0, 16.23], [-5.13, 0.38, 19.22], [-5.13, 3.85, 19.74], [-5.13, 5.19, 21.36], [-2.57, 2.91, 21.88], [-4.96, 4.88, 24.83], [-2.13, 2.78, 25.05], [-2.28, 4.07, 26.71], [-4.26, 1.49, 27.3], [-7.7, -3.21, 7.92], [-5.14, 6.06, 8.42], [-5.14, 7.39, 10.07], [-5.14, -0.65, 10.57], [-5.13, 7.23, 13.56], [-5.13, -0.81, 14.08], [-7.7, 6.29, 15.71], [-7.7, -1.76, 16.23], [-7.7, 6.14, 19.22], [-7.7, -1.91, 19.74], [-7.7, -0.57, 21.36], [-5.13, 8.67, 21.88], [-7.86, -0.58, 25.15], [-5.33, 8.56, 25.06], [-5.22, -1.72, 26.76], [-7.45, 7.41, 27.47], [-0.0, 2.55, 7.92], [-10.27, 6.06, 8.42], [-10.27, -4.13, 10.07], [-10.27, -0.65, 10.57], [-10.26, -4.29, 13.56], [-10.26, -0.81, 14.08], [-12.83, -5.23, 15.71], [-12.83, -1.76, 16.23], [-12.83, -5.38, 19.22], [-12.83, -1.91, 19.74], [-12.83, -0.57, 21.36], [-10.26, -2.85, 21.88], [-12.43, -0.58, 25.15], [-10.16, -3.16, 25.77], [-10.12, -1.94, 27.53], [-0.03, 1.77, 27.54], [-2.57, 8.31, 7.92], [-0.01, 6.06, 8.42], [-0.01, 7.39, 10.07], [-0.01, 10.87, 10.57], [-12.83, 1.47, 13.56], [-12.83, 4.95, 14.08], [-2.57, 6.29, 15.71], [-2.57, 9.76, 16.23], [-2.57, 6.14, 19.22], [-2.57, 9.61, 19.74], [-2.57, -0.57, 21.36], [-12.83, 2.91, 21.88], [-2.56, -0.88, 24.86], [-0.03, 8.55, 26.01], [-0.68, 9.66, 27.72], [-3.17, 7.26, 27.26], [-12.26, -2.74, 52.56], [-12.29, 3.27, 52.56], [-12.27, -5.49, 52.03], [-1.58, 8.9, 50.55], [-1.65, 0.25, 50.34], [-10.07, 6.03, 50.34], [-10.14, 3.14, 50.56], [-12.28, -5.5, 48.33], [-12.23, 3.12, 48.45], [-12.32, -2.6, 48.45], [-10.18, 6.05, 46.36], [-1.55, 0.22, 46.36], [-10.14, 3.13, 46.37], [-12.28, -5.5, 44.32], [-12.31, -2.62, 44.33], [-12.24, 3.13, 44.33], [-8.0, 6.02, 44.34], [-10.13, 3.14, 42.28], [-1.62, 0.23, 42.3], [-10.1, 6.05, 42.3], [-12.24, 3.17, 40.21], [-12.31, -2.65, 40.21], [-12.27, 0.26, 40.23], [-1.58, 3.14, 38.18], [-10.1, 6.01, 38.18], [-1.62, 0.26, 38.18], [-10.14, -2.62, 38.19], [-8.0, 6.02, 36.14], [-12.24, -2.66, 36.16], [-12.31, 3.18, 36.16], [-1.64, 0.3, 34.1], [-10.11, 6.0, 34.09], [-10.14, -2.62, 34.12], [-3.84, 0.24, 32.09], [-12.18, 3.18, 32.12], [-12.27, -2.62, 32.03], [-12.29, -5.46, 32.08], [-1.35, 8.92, 30.14], [-10.16, 6.12, 30.02], [-1.69, 0.24, 30.19], [-7.99, 3.02, 52.56], [-8.01, -2.49, 52.56], [-8.0, 0.27, 52.03], [-10.14, -2.62, 50.55], [-10.21, 0.25, 50.34], [-5.79, 0.27, 50.34], [-5.86, -2.62, 50.56], [-8.0, 0.26, 48.33], [-7.95, -2.64, 48.45], [-8.04, 3.16, 48.45], [-5.9, 0.29, 46.36], [-10.1, 0.22, 46.36], [-5.86, -2.62, 46.37], [-8.0, 0.26, 44.32], [-8.03, 3.14, 44.33], [-7.96, -2.63, 44.33], [-3.72, 0.26, 44.34], [-5.86, -2.62, 42.28], [-10.18, 0.23, 42.3], [-5.82, 0.29, 42.3], [-7.97, -2.59, 40.21], [-8.04, 3.11, 40.21], [-8.0, 6.02, 40.23], [-10.14, 3.14, 38.18], [-5.82, 0.25, 38.18], [-10.17, 0.26, 38.18], [-5.86, 3.14, 38.19], [-3.72, 0.26, 36.14], [-7.96, 3.1, 36.16], [-8.04, -2.58, 36.16], [-10.16, 0.28, 34.15], [-5.88, 0.23, 34.17], [-5.87, 3.16, 34.12], [-12.26, 0.26, 32.1], [-8.0, -2.6, 32.03], [-8.11, 3.16, 32.12], [-8.0, 0.26, 32.13], [-10.13, -2.57, 30.1], [-6.0, 0.26, 30.1], [-10.12, 0.21, 30.16], [-3.71, 8.78, 52.56], [-3.74, 3.27, 52.56], [-3.72, 6.02, 52.03], [-5.86, 3.14, 50.55], [-5.93, 6.01, 50.34], [-1.51, 6.03, 50.34], [-1.58, 3.14, 50.56], [-3.72, 6.02, 48.33], [-3.68, 3.12, 48.45], [-3.77, 8.92, 48.45], [-1.62, 6.05, 46.36], [-5.83, 5.98, 46.36], [-1.58, 3.13, 46.37], [-3.72, 6.02, 44.32], [-3.76, 8.9, 44.33], [-3.68, 3.13, 44.33], [-12.28, 0.26, 44.34], [-1.58, 3.14, 42.28], [-5.9, 5.99, 42.3], [-1.55, 6.05, 42.3], [-3.69, 3.17, 40.21], [-3.76, 8.87, 40.21], [-3.72, 0.26, 40.23], [-5.86, -2.62, 38.18], [-1.54, 6.01, 38.18], [-5.9, 6.02, 38.18], [-1.59, 8.9, 38.19], [-12.27, 0.26, 36.14], [-3.69, 8.86, 36.16], [-3.76, 3.18, 36.16], [-5.89, 6.06, 34.11], [-1.54, 5.99, 34.14], [-1.59, 8.92, 34.13], [-7.98, 6.06, 32.05], [-3.84, 3.13, 31.98], [-3.61, 8.87, 31.98], [-3.62, 6.01, 32.1], [-6.11, 3.16, 30.14], [-1.47, 6.03, 30.1], [-5.74, 6.01, 30.18]], "relaxed_positions_A": [[-10.27, 2.55, 7.92], [-7.7, 0.3, 8.42], [-7.7, 1.63, 10.07], [-7.7, 5.11, 10.57], [-7.7, 1.47, 13.56], [-7.7, 4.95, 14.08], [-10.26, 0.53, 15.71], [-10.26, 4.0, 16.23], [-10.26, 0.38, 19.22], [-10.26, 3.85, 19.74], [-10.26, 5.19, 21.36], [-7.7, 2.91, 21.88], [-10.22, 5.01, 24.97], [-7.45, 2.76, 26.06], [-6.77, 3.92, 27.73], [-10.15, 3.0, 28.22], [-5.14, 2.55, 7.92], [-2.57, 0.3, 8.42], [-2.57, 1.63, 10.07], [-2.57, 5.11, 10.57], [-2.57, 1.47, 13.56], [-2.57, 4.95, 14.08], [-5.13, 0.53, 15.71], [-5.13, 4.0, 16.23], [-5.13, 0.38, 19.22], [-5.13, 3.85, 19.74], [-5.13, 5.19, 21.36], [-2.57, 2.91, 21.88], [-4.98, 4.88, 24.84], [-2.14, 2.79, 25.04], [-2.29, 4.09, 26.69], [-4.25, 1.49, 27.26], [-7.7, -3.21, 7.92], [-5.14, 6.06, 8.42], [-5.14, 7.39, 10.07], [-5.14, -0.65, 10.57], [-5.13, 7.23, 13.56], [-5.13, -0.81, 14.08], [-7.7, 6.29, 15.71], [-7.7, -1.76, 16.23], [-7.7, 6.14, 19.22], [-7.7, -1.91, 19.74], [-7.7, -0.57, 21.36], [-5.13, 8.67, 21.88], [-7.87, -0.59, 25.16], [-5.33, 8.58, 25.05], [-5.21, -1.7, 26.74], [-7.43, 7.45, 27.46], [-0.0, 2.55, 7.92], [-10.27, 6.06, 8.42], [-10.27, -4.13, 10.07], [-10.27, -0.65, 10.57], [-10.26, -4.29, 13.56], [-10.26, -0.81, 14.08], [-12.83, -5.23, 15.71], [-12.83, -1.76, 16.23], [-12.83, -5.38, 19.22], [-12.83, -1.91, 19.74], [-12.83, -0.57, 21.36], [-10.26, -2.85, 21.88], [-12.43, -0.59, 25.14], [-10.16, -3.17, 25.8], [-10.13, -1.92, 27.54], [-0.05, 1.79, 27.52], [-2.57, 8.31, 7.92], [-0.01, 6.06, 8.42], [-0.01, 7.39, 10.07], [-0.01, 10.87, 10.57], [-12.83, 1.47, 13.56], [-12.83, 4.95, 14.08], [-2.57, 6.29, 15.71], [-2.57, 9.76, 16.23], [-2.57, 6.14, 19.22], [-2.57, 9.61, 19.74], [-2.57, -0.57, 21.36], [-12.83, 2.91, 21.88], [-2.53, -0.89, 24.85], [-0.04, 8.51, 26.06], [-0.69, 9.7, 27.72], [-3.2, 7.26, 27.25], [-12.26, -2.74, 52.58], [-12.29, 3.27, 52.57], [-12.27, -5.49, 52.04], [-1.58, 8.91, 50.57], [-1.65, 0.25, 50.35], [-10.06, 6.04, 50.35], [-10.14, 3.15, 50.57], [-12.27, -5.49, 48.35], [-12.23, 3.13, 48.47], [-12.32, -2.59, 48.46], [-10.18, 6.06, 46.37], [-1.55, 0.23, 46.37], [-10.14, 3.14, 46.39], [-12.28, -5.5, 44.33], [-12.31, -2.61, 44.34], [-12.24, 3.14, 44.34], [-8.0, 6.03, 44.36], [-10.13, 3.15, 42.3], [-1.62, 0.23, 42.32], [-10.1, 6.06, 42.32], [-12.24, 3.18, 40.23], [-12.31, -2.65, 40.23], [-12.27, 0.27, 40.24], [-1.58, 3.15, 38.19], [-10.1, 6.02, 38.2], [-1.62, 0.27, 38.2], [-10.14, -2.61, 38.21], [-8.0, 6.02, 36.15], [-12.24, -2.65, 36.17], [-12.31, 3.18, 36.17], [-1.65, 0.29, 34.1], [-10.11, 6.01, 34.09], [-10.14, -2.62, 34.13], [-3.84, 0.24, 32.08], [-12.18, 3.18, 32.13], [-12.27, -2.62, 32.04], [-12.3, -5.47, 32.07], [-1.35, 8.91, 30.15], [-10.16, 6.13, 30.01], [-1.68, 0.23, 30.19], [-7.98, 3.02, 52.58], [-8.01, -2.49, 52.57], [-8.0, 0.27, 52.04], [-10.13, -2.61, 50.57], [-10.21, 0.25, 50.35], [-5.79, 0.28, 50.35], [-5.86, -2.61, 50.57], [-8.0, 0.27, 48.35], [-7.95, -2.63, 48.47], [-8.04, 3.16, 48.46], [-5.9, 0.3, 46.37], [-10.1, 0.23, 46.37], [-5.86, -2.62, 46.39], [-8.0, 0.26, 44.33], [-8.03, 3.15, 44.34], [-7.96, -2.62, 44.34], [-3.72, 0.27, 44.36], [-5.86, -2.61, 42.3], [-10.18, 0.23, 42.32], [-5.82, 0.3, 42.32], [-7.97, -2.58, 40.23], [-8.04, 3.11, 40.23], [-8.0, 6.03, 40.24], [-10.14, 3.15, 38.19], [-5.82, 0.26, 38.2], [-10.17, 0.27, 38.2], [-5.86, 3.15, 38.21], [-3.72, 0.26, 36.15], [-7.96, 3.11, 36.17], [-8.04, -2.58, 36.17], [-10.15, 0.28, 34.16], [-5.88, 0.24, 34.17], [-5.86, 3.16, 34.13], [-12.26, 0.26, 32.12], [-8.0, -2.6, 32.04], [-8.11, 3.16, 32.12], [-8.02, 0.26, 32.13], [-10.13, -2.58, 30.12], [-6.01, 0.28, 30.1], [-10.13, 0.2, 30.18], [-3.71, 8.78, 52.58], [-3.73, 3.27, 52.57], [-3.72, 6.03, 52.04], [-5.86, 3.15, 50.57], [-5.93, 6.01, 50.35], [-1.51, 6.04, 50.35], [-1.58, 3.15, 50.57], [-3.72, 6.03, 48.35], [-3.68, 3.13, 48.47], [-3.77, 8.92, 48.46], [-1.62, 6.06, 46.37], [-5.83, 5.99, 46.37], [-1.58, 3.14, 46.39], [-3.72, 6.02, 44.33], [-3.76, 8.91, 44.34], [-3.68, 3.14, 44.34], [-12.27, 0.27, 44.36], [-1.58, 3.15, 42.3], [-5.9, 5.99, 42.32], [-1.55, 6.06, 42.32], [-3.69, 3.18, 40.23], [-3.76, 8.87, 40.23], [-3.72, 0.27, 40.24], [-5.86, -2.61, 38.19], [-1.54, 6.02, 38.2], [-5.9, 6.03, 38.2], [-1.59, 8.91, 38.21], [-12.27, 0.26, 36.15], [-3.69, 8.87, 36.17], [-3.76, 3.18, 36.17], [-5.89, 6.06, 34.11], [-1.55, 6.0, 34.15], [-1.59, 8.92, 34.13], [-7.98, 6.05, 32.05], [-3.83, 3.13, 31.98], [-3.62, 8.87, 31.98], [-3.61, 6.0, 32.07], [-6.1, 3.15, 30.15], [-1.46, 6.03, 30.09], [-5.75, 6.0, 30.18]], "largest_force_eV_per_A": 0.023}, "notes_on_the_results": {"warnings": ["r²SCAN all but closes Sc₂Te₃'s gap, so its edges are less sure.", "The joined cell has rearranged, moving an atom of Cs in CsS by 1.4 Å, and another search could end elsewhere.", "The calculated cell of CsS differs in shape from its measured one by over 5%, so the fit and the strains may not be the real crystal's."]}, "run_times": ["structure search with the learned potential PET-MAD and D3 (200 atoms): 217 s on 16 vCPUs (AMD EPYC).", "r²SCAN+rVV10 potentials and edges of a bulk crystal in our DFT code, 2 runs (4 to 20 atoms): 5 to 26 s each on 16 vCPUs (AMD EPYC, Intel Xeon).", "HSE06 band edges of a bulk crystal in our DFT code (4 atoms): 7 s on 16 vCPUs (AMD EPYC).", "HSE06 band edges of a bulk crystal in our DFT code (20 atoms): 36 s on 60 vCPUs (AMD EPYC).", "r²SCAN+rVV10 relaxation of a slab in our DFT code, 3 runs (80 to 200 atoms): 55 to 505 s each on 16 vCPUs (AMD EPYC, Intel Xeon).", "r²SCAN+rVV10 single point of a slab in our DFT code, 3 runs (80 to 200 atoms): 31 to 302 s each on 16 vCPUs (Intel Xeon)."]}